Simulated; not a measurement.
{"formula": "Ca4Au3Ga", "space_group": "Pmm2", "property": "electric field gradients and quadrupole couplings", "method": {"name": "r²SCAN", "program": "dft", "known_error": "These runs use's own PAW data, which differ from the ground state's."}, "notes": ["The gradients are for atoms at rest. Vzz is the tensor's principal value of largest size. A coupling is the size of eQVzz/h, for the isotope's tabulated quadrupole moment Q (Stone, IAEA, INDC(NDS)-0833, 2021). A site's number counts its element's sites in the structure's order.", "Spin–orbit coupling is left out, which can move the gradients at and beside Au. In our tests it moved some heavy elements' by next to nothing, and Bi's in Bi₂Se₃ by over half."], "caution": "Some of these results are doubtful; see the notes after them.", "values": {"sites": {"Ca1": {"Vzz_1e21_V_per_m2": 0.24, "asymmetry": 0.79, "isotope": "43Ca", "quadrupole_coupling_size_MHz": 0.233, "highest_NQR_line_MHz": 0.047}, "Ca2": {"Vzz_1e21_V_per_m2": -0.23, "asymmetry": 0.88, "isotope": "43Ca", "quadrupole_coupling_size_MHz": 0.229, "highest_NQR_line_MHz": 0.045}, "Ca3": {"Vzz_1e21_V_per_m2": -0.4, "asymmetry": 0.36, "isotope": "43Ca", "quadrupole_coupling_size_MHz": 0.394, "highest_NQR_line_MHz": 0.083}, "Ca4": {"Vzz_1e21_V_per_m2": 0.16, "asymmetry": 0.91, "isotope": "43Ca", "quadrupole_coupling_size_MHz": 0.154, "highest_NQR_line_MHz": 0.03}, "Au1": {"Vzz_1e21_V_per_m2": 14.0, "asymmetry": 0.5, "Vzz_axis": "along a", "isotope": "197Au", "quadrupole_coupling_size_MHz": 186, "highest_NQR_line_MHz": 96.6}, "Au2": {"Vzz_1e21_V_per_m2": 12.8, "asymmetry": 0.5, "Vzz_axis": "along a", "isotope": "197Au", "quadrupole_coupling_size_MHz": 170, "highest_NQR_line_MHz": 88.4}, "Au3": {"Vzz_1e21_V_per_m2": 26.9, "asymmetry": 0.85, "Vzz_axis": "along a", "isotope": "197Au", "quadrupole_coupling_size_MHz": 355, "highest_NQR_line_MHz": 198}, "Ga": {"Vzz_1e21_V_per_m2": 5.79, "asymmetry": 0.12, "isotope": "69Ga", "quadrupole_coupling_size_MHz": 23.9, "highest_NQR_line_MHz": 12.0}}}, "structure": {"cell": {"a": 4.009, "b": 4.552, "c": 11.12}, "sites": [["Ca", "1a", 0, 0, 0], ["Ca", "1b", 0, 0.5, 0.2868], ["Ca", "1c", 0.5, 0, 0.4991], ["Ca", "1d", 0.5, 0.5, 0.7817], ["Au", "1a", 0, 0, 0.7217], ["Au", "1b", 0, 0.5, 0.5623], ["Au", "1c", 0.5, 0, 0.2098], ["Ga", "1d", 0.5, 0.5, 0.073]], "relaxed_in": "r²SCAN", "starting_structure": "a calculated one from the Alexandria database"}, "ground_state": {"method": "r²SCAN", "program": "dft", "energy_above_hull_meV_per_atom": 25, "magnetic_order": "none"}, "notes_on_the_results": {"notes": ["By Löwdin's projections in the DFT code, Au1's d orbitals hold 9.72 electrons, and dxy + dx²−y² − (dxz + dyz)/2 − dz² is −0.01, with z along the axis of Vzz; Au2's d orbitals hold 9.72 electrons, and dxy + dx²−y² − (dxz + dyz)/2 − dz² is −0.01, with z along the axis of Vzz; Au3's d orbitals hold 9.65 electrons, and dxy + dx²−y² − (dxz + dyz)/2 − dz² is −0.04, with z along the axis of Vzz. These counts move charge from anions to cations, so they compare only between sites with like neighbours, and to about 0.03 electron. A positive imbalance makes Vzz more positive, but uneven p orbitals, which aren't counted, often outweigh it.", "The gradient at Au1, Au2 and Au3 is less sure than the known error says. Those of linear gold(I) were 11 to 38% too small, and those of square-planar gold(III) up to 1.9 mm/s off, most of all where the measured one is near zero.", "At Ca1, Ca2, Ca3, Ca4 and Ga, a coarser mesh of k-points may change the gradient by up to a quarter, or by 0.04 × 10²¹ V/m² where it is small.", "Where the asymmetry is near 1, Vzz's sign and axis say little."]}, "run_times": {"this_property": ["r²SCAN single point with electric field gradients (8 atoms, 1,950 k-points): 2.1 min on 4 vCPUs (Intel Xeon).", "r²SCAN single point with electric field gradients on a coarser k-mesh as a check (8 atoms, 880 k-points): 1.9 min on 4 vCPUs (Intel Xeon).", "r²SCAN single point (8 atoms, 432 k-points): 54 s on 4 vCPUs (AMD EPYC).", "Together these used 20 vCPU-minutes."]}}